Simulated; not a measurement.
{"formula": "SrCuScS3", "space_group": "Cmcm", "property": "point defect", "of": {"defect": "F on S's site", "site": ["S", "8f", 0, 0.3679, 0.5587]}, "method": {"name": "HSE06 supercell at one k-point, with the atoms held where r²SCAN left them after a search in PBEsol, and corrected for its size", "program": "VASP 6.6.1, with our DFT code for the band gap and the permittivities, and pydefect 0.10.1 for the correction"}, "notes": ["Only the nearest neighbours are listed, so longer bonds may be left out.", "A shallow level's depth isn't the hybrid's own, since the model takes its mass and permittivity from the study in r²SCAN.", "The remaining notes are on the crystal's structure and ground state.", "r²SCAN puts Cu's and Ag's filled d levels too high, so such a compound's gap is typically 0.6 to 1.1 eV too narrow, and can close."], "caution": "Some of these results are doubtful; see the notes after them.", "values": {"host_band_gap_eV": 1.89, "stable_charges": [1, 0], "transition_levels": [{"charges": "+1/0", "above_valence_band_eV": 1.85, "below_conduction_band_eV": 0.04, "kind": "shallow donor"}]}, "structure": {"cell": {"a": 3.827, "b": 12.906, "c": 9.744}, "sites": [["Sr", "4c", 0, 0.2522, 0.25], ["Cu", "4c", 0, 0.5292, 0.25], ["Sc", "4a", 0, 0, 0], ["S", "4c", 0, 0.9275, 0.25], ["S", "8f", 0, 0.3679, 0.5587]], "relaxed_in": "r²SCAN", "starting_structure": "a calculated one, made by putting other elements into a structure from the Materials Project or the Crystallography Open Database and relaxing it with the learned potential PET-OMat"}, "ground_state": {"method": "r²SCAN", "program": "our DFT code", "energy_above_hull_meV_per_atom": 0, "magnetic_order": "none"}, "notes_on_the_results": {"notes": ["Charges from +1 to −1 were calculated, in a supercell of 60 atoms whose images lie 9.7 Å apart. There, at one mean-value k-point, away from Γ, VASP relaxed 13 defect structures with PBEsol, and then, with r²SCAN, the best at each charge that the defect held. A relaxation stops, often at its first step in the second functional, once it is predicted to gain under 4 meV more in the first or 8 meV in the second, and that gain is counted. One that runs out of steps may have up to 50 meV left. The size correction (after Kumagai and Oba) uses a static permittivity of 13 to 21 by axis. Of two sites it is on the one that is lowest at a charge of +1, by 0.12 eV in PBEsol. Its other charges were started only there, and on another site its levels may differ.", "VASP then ran HSE06 on two of the defect's structures and on the perfect cell, with the atoms held. Those are the states that were stable in r²SCAN or might become so, and the hybrid hasn't tested any other charge. The valence-band top is the perfect cell's highest level, moved by r²SCAN's step from its k-point to the true top, and the gap of 1.9 eV is HSE06's by our DFT code.", "As the Fermi level rises through the gap, the defect's charge goes from +1 to 0. (+1/0) is shallow: no deeper state of its electron was found, and a hydrogen-like model with a calculated band mass of 0.76 free-electron masses binds it by roughly 0.035 eV. No negative state was found to be stable in the gap.", "Counting from the valence-band top, the study from r²SCAN's energies, in the same gap, has (+1/0) shallow, about 0.035 eV from the conduction-band bottom by a hydrogen-like model.", "At a charge of +1, it has 1 Sc at 2.06 Å and 1 Sr at 2.53 Å, where S had 1 Cu at 2.29 Å, 2 Sc at 2.63 Å and 2 Sr at 3.09 Å (of which 1 Sr is now 3.70 Å away, 1 Cu is now 2.57 Å away and 1 Sc is now 3.39 Å away), and lies 0.8 Å off the site.", "In HSE06 some of the charge is in a band at a charge of 0, so that state is left out.", "At a charge of −1 the extra electrons spread widely from each of the search's usual starting structures that settled in PBEsol, whose conduction band lies too low. So four distorted starting structures were relaxed again at a k-point where that band lies 0.33 eV higher. The lowest structure that kept those electrons localised was relaxed in r²SCAN at the usual k-point, and kept them there too.", "These further numbers aren't settled. A state at a charge of 0 isn't counted, since some of the charge is in a band. If it is counted, then by HSE06's own states, at +1 and 0, (+1/0) lies 0.13 eV inside the conduction band. The energy of so spread an electron depends on the cell. At its one k-point, the perfect crystal's lowest empty level lies 0.32 eV above the conduction-band bottom, and the electron gains up to 0.11 eV by exchange with itself."], "on_the_method": {"known_error": "Twenty donors' levels were 0.13 eV from measured ones on average, but the eight deeper than 0.1 eV were 0.3 off and the worst 1.2."}}, "run_times": {"this_property": ["Our DFT code, r²SCAN single point (12 atoms, 48 k-points): 9 s on 4 vCPUs (Intel Xeon).", "Our DFT code, HSE06 single point with band energies (12 atoms, 96 k-points, bands at 1 k-point): 73 s on 16 vCPUs (AMD EPYC).", "Our DFT code, r²SCAN single point with band energies (12 atoms, 96 k-points, bands at 4 k-points): 16 s on 4 vCPUs (Intel Xeon).", "Our DFT code, r²SCAN DFPT Γ-point phonons, permittivity and Born charges with their ground state (12 atoms, 96 k-points, further k-points of its own for the field's response): 53 s on 16 vCPUs (AMD EPYC).", "pydefect, finite-size charge corrections, 13 runs: 1 to 3 s each on 4 vCPUs, summing to 29 s.", "Its runs, timed or not, include those on the perfect crystal, and the semilocal search for the defect's structures."]}}